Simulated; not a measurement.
{"formula": "IrPd3B2", "space_group": "Pm", "property": "optical response and colour of a metal", "method": {"name": "r²SCAN", "program": "dft", "known_error": "In our tests on 21 metals, its reflectance near 633 nm missed the measured one by 4 percentage points in the median, but by 19 to 28 in copper, TiN and AuAl₂, and in an earlier test by 38 in VN."}, "notes": ["The spectrum is that of independent particles, without local fields or spin–orbit coupling. The free electrons' damping isn't calculated, but taken as 0.1 eV. The transitions between bands are smeared by 0.1 eV, and their lifetimes, which would smooth peaks and dips, are left out.", "A reflectance is a flat surface's at normal incidence, and the colour is that of its mirror reflection in daylight. They and ε are means over polarisations. The film is free-standing and has that mean ε, and the sunlight is AM1.5G. The sphere is far smaller than the wavelength, and a value for a range is a mean over photon energy.", "The lowest plasmon is taken as the first energy at which ε₁ rises through zero with an ε₂ under 2, or under 5 if that zero is sharp. The strongest peak of energy loss can lie far higher. Over 8 eV ε₁ often grazes zero, so the plasmon can be many eV wide, and another zero could have counted. Its energy hasn't been tested against measurement."], "structure": {"cell": {"a": 4.827, "b": 3.211, "c": 4.903, "beta": 92.2}, "sites": [["Ir", "1a", 0, 0, 0], ["Pd", "1a", 0.2788, 0, 0.5066], ["Pd", "1b", 0.4954, 0.5, 0.9958], ["Pd", "1b", 0.7781, 0.5, 0.5017], ["B", "1a", 0.6474, 0, 0.7543], ["B", "1b", 0.1193, 0.5, 0.2301]], "relaxed_in": "r²SCAN", "starting_structure": "a calculated one from the Open Quantum Materials Database"}, "values": {"unscreened_plasma_energy_of_free_electrons_eV": 4.83, "least_unscreened_plasma_energy_over_polarisations_eV": 3.59, "polarisation_of_plasmon_and_onset": "in the direction in which the crystal conducts best", "lowest_plasmon_eV": 16.69, "interband_onset_eV": null, "reflectance_percent": {"450 nm": 43, "550 nm": 49, "633 nm": 51, "650 nm": 51}, "permittivity_at_633_nm": {"ε1": 1.4, "ε2": 18}, "interband_ε2": {"0.5 eV": 55, "0.75 eV": 29, "1 eV": 17, "1.25 eV": 17, "1.5 eV": 18, "2 eV": 17, "3 eV": 11, "5 eV": 9.8}, "colour_CIELAB": {"L*": 75, "a*": 0, "b*": 5, "C*": 5}, "sunlight_absorbed_by_an_opaque_piece_percent": 45, "daylight_through_a_10_nm_film_percent": 28, "width_of_hyperbolic_range_eV": 0.0, "absorption_of_a_small_sphere_in_water_um2_per_um3": {"400 to 700 nm": 18, "700 to 1350 nm": 6.2}, "mean_interband_ε2_from_800_to_2500_nm": 24}, "ground_state": {"method": "r²SCAN", "program": "dft", "energy_above_hull_meV_per_atom": 51, "magnetic_order": "none"}, "notes_on_the_results": {"notes": ["The free electrons' plasma energy is 4.83 eV (5.6 at 14° from a, 5.1 at 11° from c and 3.6 along b). The plasmon is given for light polarised in the direction in which the crystal conducts best. That polarisation's ε₁ first rises through zero at 2.62 eV, but with an ε₂ of 10 that is too damped to count as a plasmon. The lowest zero that is sharp, or has little loss, is the plasmon at 16.69 eV.", "Up to 8 eV, the mean ε₂ of the transitions between bands has a local peak of 56 at 0.5 eV. For light polarised in the direction in which the crystal conducts best, the ε₂ of the transitions between bands is already over 1 at 0.3 eV, the lowest energy that is looked at, so no onset is given. A clear window, in which it stays under 1 just above the plasmon, is looked for only where the plasmon lies under 5 eV.", "At 633 nm, by axis, ε is −2.3 + 14i at 23° from a, 0.92 + 15i at 21° from c and 5.5 + 24i along b. Depending on the polarisation, the reflectance runs from 48 to 54%, a contrast of 6 points.", "The absorption of a small sphere of it in water has no strong, clear peak between 0.5 and 5 eV, but rises to 46 μm² per μm³ by 5 eV. The sphere's plasmon needs ε₁ near −3.5 and a small ε₂.", "From 0.87 eV to 2.64 eV, ε₁ is negative for one polarisation and positive for another, and that is the widest of several such stretches. But to count as hyperbolic it has to be larger in size than ε₂ in both, and no such range is 0.05 eV wide. Within that stretch it comes nearest at 1.19 eV, where ε is −23 + 16i along a and 15 + 17i along b."]}, "run_times": {"this_property": ["r²SCAN single point with independent-particle optics (6 atoms, 784 k-points, 392-point k-mesh for the optics, 85 bands, k·p interpolation between the k-points): 90 s on 4 vCPUs (Intel Xeon)."]}}